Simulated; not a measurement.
{"formula": "Ba4PoSeI2", "space_group": "P2/m", "property": "band gap", "method": {"name": "HSE06, without phonons or spin–orbit coupling, but for the values that name the coupling", "program": "dft", "known_error": "In our tests HSE06 closed several narrow gaps, of up to 0.3 eV, and an optical one of 0.75 eV. A zero can also be false where the real crystal has a lower symmetry."}, "notes": ["The calculation keeps the crystal's symmetry, so it could miss a gap that needs orbitals or charges to order, or atoms to pair.", "The remaining notes are on the crystal's structure and ground state.", "Nearly all the compounds of Po from which the hull is built are copies of like elements' compounds, so a missing competing phase is likelier than usual."], "structure": {"cell": {"a": 8.484, "b": 4.862, "c": 8.457, "beta": 109.26}, "sites": [["Ba", "2m", 0.274, 0, 0.7771], ["Ba", "2n", 0.2607, 0.5, 0.2336], ["Po", "1a", 0, 0, 0], ["Se", "1e", 0.5, 0.5, 0], ["I", "1f", 0, 0.5, 0.5], ["I", "1g", 0.5, 0, 0.5]], "relaxed_in": "r²SCAN+rVV10", "starting_structure": "a guess, made by putting other elements into another crystal's structure, with its cell estimated from like compounds, by learned potentials and a fit to DFT's volumes"}, "values": {"band_gap_eV": 0.0, "band_gap_with_spin_orbit_eV": 0.0}, "ground_state": {"method": "r²SCAN+rVV10", "program": "dft", "energy_above_hull_meV_per_atom": 12, "band_gap_eV": 0.0, "band_gap_with_spin_orbit_eV": 0.0, "magnetic_order": "none"}, "notes_on_the_results": {"notes": ["When HSE06 is made self-consistent with spin–orbit coupling, there is still no gap."]}, "run_times": {"this_property": ["HSE06 single point with band energies (8 atoms, 54 k-points, bands at 11 k-points): 62 s on 16 vCPUs (Intel Xeon).", "r²SCAN+SOC single point with band energies (8 atoms, 80 k-points, with a search for the band edges over many further k-points): 4.1 min on 16 vCPUs (AMD EPYC).", "HSE06+SOC single point with band energies (8 atoms, 54 k-points, bands at 1 k-point): 23 min on 32 vCPUs (Intel Xeon).", "r²SCAN single point (8 atoms, 32 k-points): 18 s on 4 vCPUs (Intel Xeon).", "r²SCAN single point (8 atoms, 250 k-points): 9 s on 16 vCPUs (AMD EPYC).", "r²SCAN single point with band energies (8 atoms, 128 k-points, bands at 216 k-points): 13 s on 16 vCPUs (AMD EPYC).", "Together these used 14 vCPU-hours."]}}